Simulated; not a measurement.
{"series": "Guests making the same hops into vacancies of amorphous Ti₃₈B₂₅N₃₇, in which only the guest changes", "guest": "Rh", "host": "amorphous Ti₃₈B₂₅N₃₇", "what": "One Rh atom on a site of Ti, hopping into a vacancy of that site's element beside it. A real glass needn't diffuse by vacancies, which can close up, above all when it's warm.", "method": "Plane-wave PAW DFT in our DFT code, in neutral cells at the host's own lattice, with a Gaussian smearing of 0.1 eV and no vibrational terms. r²SCAN relaxed the atoms to about 0.025 eV/Å, and ran climbing-image elastic bands to 0.06, at the one k-point (¼, ¼, ¼) and without the program's default test that a top has only one unstable direction. Its energies are single points with a search for lower electronic states, on a shifted 2×2×2 mesh, with a smooth cutoff centred on 510 eV, and are extrapolated to no smearing. PBEsol and RPBE have the same structures, scaled to the host's volume in that functional, with no relaxation or search of their own, so a very low barrier can come out negative. They start from r²SCAN's state, or for a foreign guest from V to Ni afresh, with a moment on it.", "search": "The learned potential PET-MAD-S 1.6 tried 24 random vacancies, each with up to three of its nearest like atoms. 24 stayed open at both ends of a hop with a barrier, and each took its easiest such hop. r²SCAN ran 12 of them for the host's own atom, and these are among those that it confirmed. So they aren't a fair sample of all its sites, and probably favour that atom over a guest. A guest starts from that atom's band. The potential also relaxed three bowed paths for it, and r²SCAN ran the lowest that went another way, if that was about as low. Other neighbours' hops, and the vacancy's way back round the guest, weren't tried.", "definitions": "The substitution energy is that of exchanging a host atom for the guest, with both elements as reservoirs. It and the binding count from any lower state to which the host relaxed once its atom was put back (host_settled_by_eV). A vacancy's formation energy is against its own element too. The binding is positive where the guest makes the vacancy cheaper to form. The barrier is the path's top over its start. The activation over the host's own atom is the guest's barrier, less that atom's on the same hop and less the binding. An element's reference is its crystal, relaxed in each functional: face-centred cubic Rh; hexagonal close-packed Ti. A rate is (kT/h) exp(−barrier/kT), with that prefactor assumed, for a guest that is already at the start. It ignores the hop back, and so is no rate of diffusion. Neighbours lie within 0.45 Å of the sum of the two covalent radii. Charges and volumes are Bader's, and are null where the program warned of unstable basins at or beside the guest, and for Be, whose charges proved erratic. Moments are Hirshfeld's, and in a host that is otherwise no magnet a small one on the cell alone may be an artefact. atoms_near lists those within 3.6 Å of the guest, by their x, y and z from it in Å. band is at the one k-point, and gives each image's distance of the guest from its start in Å, and its energy in eV. Of the other bands, an unfinished one was usually stopped as too high, so its top is no saddle, and one to no well ends under 0.05 eV below its top. band's_warnings are the program's own codes. estimated_change_at_a_relaxed_volume_eV comes from the pressures and the bulk modulus, and isn't included in any value.", "lab_check": "This sort of host hasn't been checked. In metallic glasses, changes between guests in the main method's mean activation over the host's own atom missed those in measured activation energies of diffusion by 105% of their size.", "known_errors": "Sites differ, and one guest's barriers in one host scatter by a median 60% of their mean. A missed path leaves a barrier too high. Twice as many bowed paths from another seed moved 48 barriers by a mean of 0.000 eV (0.0% of their mean size). Going from the one k-point to the mesh moved 1309 barriers of voids and vacancies by a mean of 0.05 eV (5% of their mean size), and a 3×3×3 mesh then moved 16 voids' barriers by a mean of 0.02 eV (1% of their mean size). VASP's r²SCAN, on the same structures, differed from 23 barriers by a mean of 0.005 eV (0.5% of their mean size). The test of a top's order left 13 voids' barriers unchanged, 12 of them in metallic glasses. Three more, in trial cells of nitrides, gave no comparison, as the repeat found a lower start. No larger cell was tried.", "the_host": {"cells": "3 periodic cells with no surface, chosen from four or five for a low energy and no strong Bragg peak, though so small a cell can be partly ordered or demixed. Learned potentials quenched them from the melt (NEP89, under 1 GPa, at about 7 and 8 K/ps; PET-MAD-S 1.6 at about 300 K/ps), with springs to keep hot anions from pairing. The learned PET-MAD-S 1.6 annealed each briefly and kept whichever of 400 or more local disturbances, swaps of unlike atoms among them, lowered it, and r²SCAN relaxed it to about zero stress. Such a glass can still settle further, and a deposited film can be more porous, less pure or crystalline.", "atoms_in_a_cell": {"B": 30, "N": 45, "Ti": 45}, "in_r²SCAN_without_spin": {"density_g_cm3": 4.27, "one_cell's_rough_bulk_modulus_GPa": 180, "states_at_the_Fermi_level_per_eV_and_atom": 0.31, "mean_Bader_charges_e": {"B": 0.27, "N": -1.88, "Ti": 1.7}}}, "over_the_hops": {"on_Ti_sites": {"substitution_energy_eV": {"count": 4, "mean": {"r²SCAN": 2.45, "PBEsol": 2.62, "RPBE": 2.28}, "r²SCAN's_range": [1.96, 2.98], "r²SCAN's_standard_error": 0.21, "methods'_agreement_beyond_0.05_eV": {"on_each_member's_sign": {"agree": 4, "disagree": 0}, "on_each_pair's_order": {"agree": 6, "disagree": 0}}}, "binding_to_the_vacancy_eV": {"count": 4, "mean": {"r²SCAN": -0.39, "PBEsol": -0.27, "RPBE": -0.32}, "r²SCAN's_range": [-0.94, -0.01], "r²SCAN's_standard_error": 0.2, "methods'_agreement_beyond_0.05_eV": {"on_each_member's_sign": {"agree": 3, "disagree": 0, "too_close_to_tell": 1}, "on_each_pair's_order": {"agree": 5, "disagree": 1}}}, "barrier_eV": {"count": 4, "mean": {"r²SCAN": 1.41, "PBEsol": 1.44, "RPBE": 1.38}, "r²SCAN's_range": [1.3, 1.54], "r²SCAN's_standard_error": 0.05, "methods'_agreement_beyond_0.05_eV": {"on_each_member's_sign": {"agree": 4, "disagree": 0}, "on_each_pair's_order": {"agree": 1, "disagree": 4, "too_close_to_tell": 1}}}, "activation_over_the_host's_own_atom_eV": {"count": 4, "mean": {"r²SCAN": 0.61, "PBEsol": 0.47, "RPBE": 0.54}, "r²SCAN's_range": [0.39, 0.81], "r²SCAN's_standard_error": 0.09, "methods'_agreement_beyond_0.05_eV": {"on_each_member's_sign": {"agree": 3, "disagree": 0, "too_close_to_tell": 1}, "on_each_pair's_order": {"agree": 3, "disagree": 1, "too_close_to_tell": 2}}}}}, "hops": [{"hop": 1, "cell": 1, "between_sites_of": "Ti", "barrier_eV": {"r²SCAN": 1.54, "PBEsol": 1.44, "RPBE": 1.52}, "end_over_start_eV": {"r²SCAN": 1.38, "PBEsol": 1.28, "RPBE": 1.38}, "substitution_energy_eV": {"r²SCAN": 1.96, "PBEsol": 2.3, "RPBE": 1.88}, "binding_to_the_vacancy_eV": {"r²SCAN": -0.44, "PBEsol": -0.1, "RPBE": -0.29}, "activation_over_the_host's_own_atom_eV": {"r²SCAN": 0.39, "PBEsol": -0.03, "RPBE": 0.31}, "barrier_of_the_host's_own_atom_eV": {"r²SCAN": 1.59, "PBEsol": 1.57, "RPBE": 1.51}, "vacancy's_formation_energy_with_no_guest_eV": {"PBEsol": 3.95, "RPBE": 3.15}, "log10_of_the_hop's_rate_per_s": {"100 °C": {"r²SCAN": -7.9, "PBEsol": -6.6, "RPBE": -7.7, "spread": 1.3}, "400 °C": {"r²SCAN": 1.6, "PBEsol": 2.4, "RPBE": 1.8, "spread": 0.8}}, "in_r²SCAN": {"with_no_vacancy": {"distance_from_the_site_Å": 0.6, "neighbours": {"B": {"count": 2, "shortest_Å": 2.1, "mean_Å": 2.26}, "N": {"count": 2, "shortest_Å": 2.13, "mean_Å": 2.28}, "Ti": {"count": 7, "shortest_Å": 2.59, "mean_Å": 2.88}}, "charge_e": -0.57, "volume_Å³": 19.9, "moment_μB": 0.0}, "at_the_start": {"neighbours": {"B": {"count": 1, "shortest_Å": 2.1, "mean_Å": 2.1}, "N": {"count": 3, "shortest_Å": 2.05, "mean_Å": 2.11}, "Ti": {"count": 6, "shortest_Å": 2.67, "mean_Å": 2.83}}, "charge_e": 0.01, "volume_Å³": 17.1, "moment_μB": 0.0, "atoms_near": "N -0.62 -1.51 1.25; N -1.01 1.31 1.29; B 0.48 -0.76 -1.90; N -0.37 1.79 -1.16; Ti -0.36 -2.62 -0.38; Ti -1.52 0.54 -2.17; Ti 0.53 2.65 0.29; Ti -2.17 -0.25 1.69; Ti 2.42 -1.39 -0.69; B 2.69 0.37 1.13; N 2.29 1.73 0.75; Ti -2.22 2.40 0.03; B 1.00 -2.26 -2.24; B 0.34 0.23 -3.43; Ti 1.88 -1.26 2.68"}, "at_the_top": {"neighbours": {"B": {"count": 2, "shortest_Å": 2.08, "mean_Å": 2.26}, "N": {"count": 4, "shortest_Å": 2.11, "mean_Å": 2.17}, "Ti": {"count": 8, "shortest_Å": 2.61, "mean_Å": 3.05}}, "charge_e": 0.49, "volume_Å³": 14.4, "moment_μB": 0.2, "cell's_moment_μB": 0.4, "atoms_near": "B -0.98 -1.79 -0.39; N -1.81 1.08 0.08; N 1.68 -1.26 -0.45; N 0.76 0.46 1.99; N -0.21 0.29 -2.20; B -1.16 -0.77 -2.00; Ti -1.00 1.61 1.80; N 1.90 1.61 -0.82; Ti 1.04 -2.57 0.74; Ti 0.95 -1.55 -2.25; B 1.36 -0.78 2.53; Ti -2.93 -0.44 -0.65; Ti 1.95 2.12 1.11; Ti 3.05 0.02 -0.83; Ti -1.90 1.72 -2.18; Ti 1.41 1.30 -2.77; B -0.51 -3.29 -0.70; N 0.33 3.30 1.28"}, "moving_most_across_the_top": "the guest", "at_the_end": {"neighbours": {"B": {"count": 2, "shortest_Å": 2.17, "mean_Å": 2.36}, "N": {"count": 5, "shortest_Å": 2.07, "mean_Å": 2.19}, "Ti": {"count": 8, "shortest_Å": 2.66, "mean_Å": 3.0}}, "charge_e": 0.59, "volume_Å³": 13.9, "moment_μB": 0.0, "cell's_moment_μB": 0.3}, "jump_Å": 2.57, "neighbours_left_behind": 5, "other_atoms_that_moved_over_1_Å": [], "band": [[0.0, 0.0], [0.5, 0.03], [0.3, 0.08], [0.2, 0.06], [0.8, 0.55], [1.9, 1.38], [2.3, 1.58], [2.6, 1.44]], "band's_warnings": ["neb_end_point"], "moved_with_spin": false, "rise_in_the_cell's_pressure_from_start_to_top_GPa": 0.04, "estimated_change_at_a_relaxed_volume_eV": {"barrier": 0.0}}}, {"hop": 2, "cell": 2, "between_sites_of": "Ti", "doubts": ["Some of these results are doubtful; see the notes after them."], "barrier_eV": {"r²SCAN": 1.3, "PBEsol": 1.49, "RPBE": 1.35}, "end_over_start_eV": {"r²SCAN": -0.71, "PBEsol": -0.53, "RPBE": -0.69}, "substitution_energy_eV": {"r²SCAN": 2.32, "PBEsol": 2.5, "RPBE": 2.07}, "binding_to_the_vacancy_eV": {"r²SCAN": -0.94, "PBEsol": -0.88, "RPBE": -0.86}, "activation_over_the_host's_own_atom_eV": {"r²SCAN": 0.66, "PBEsol": 0.58, "RPBE": 0.69}, "barrier_of_the_host's_own_atom_eV": {"r²SCAN": 1.58, "PBEsol": 1.79, "RPBE": 1.52}, "vacancy's_formation_energy_with_no_guest_eV": {"r²SCAN": 2.52, "PBEsol": 2.88, "RPBE": 2.03}, "log10_of_the_hop's_rate_per_s": {"100 °C": {"r²SCAN": -4.7, "PBEsol": -7.2, "RPBE": -5.3, "spread": 2.5}, "400 °C": {"r²SCAN": 3.4, "PBEsol": 2.0, "RPBE": 3.0, "spread": 1.4}}, "in_r²SCAN": {"with_no_vacancy": {"distance_from_the_site_Å": 0.8, "neighbours": {"B": {"count": 3, "shortest_Å": 2.2, "mean_Å": 2.25}, "N": {"count": 2, "shortest_Å": 2.04, "mean_Å": 2.06}, "Ti": {"count": 4, "shortest_Å": 2.52, "mean_Å": 2.97}}, "charge_e": 0.04, "volume_Å³": 18.2, "moment_μB": 0.0}, "at_the_start": {"neighbours": {"B": {"count": 4, "shortest_Å": 2.1, "mean_Å": 2.19}, "N": {"count": 3, "shortest_Å": 2.16, "mean_Å": 2.25}, "Ti": {"count": 4, "shortest_Å": 3.09, "mean_Å": 3.24}}, "charge_e": 0.32, "volume_Å³": 16.5, "moment_μB": 0.0, "atoms_near": "B 0.03 0.25 -2.09; B 1.55 0.61 -1.29; B 1.80 1.02 0.42; N 1.77 -0.18 1.22; N -1.18 0.87 -1.63; N -0.84 -2.19 -0.48; B 0.53 2.31 0.53; N -1.65 0.20 2.16; B -0.77 1.31 2.50; N -0.45 2.44 1.60; Ti 1.13 -2.16 -1.90; N 0.09 -0.86 -3.02; Ti 1.09 -0.78 2.95; Ti -1.89 -1.64 -2.12; Ti -0.21 2.63 -2.04; N 0.72 3.42 -0.44"}, "at_the_top": {"neighbours": {"B": {"count": 1, "shortest_Å": 2.25, "mean_Å": 2.25}, "N": {"count": 2, "shortest_Å": 1.97, "mean_Å": 2.06}, "Ti": {"count": 3, "shortest_Å": 2.55, "mean_Å": 3.04}}, "charge_e": 0.31, "volume_Å³": 19.0, "moment_μB": 0.0, "atoms_near": "N 0.42 -0.94 -1.68; N 1.03 0.94 1.64; B 2.05 0.75 0.54; Ti 1.32 1.05 -1.91; N -0.18 -1.24 2.32; B 0.76 -0.18 2.61; N -2.82 -0.27 -0.23; B -0.94 1.67 -2.21; B 1.76 -1.47 -1.89; N -0.17 2.64 -1.42; N 2.33 1.93 -0.35; Ti -1.01 -0.43 -2.94; B 3.02 -0.74 0.42; B -2.84 -1.00 -1.47; Ti -0.13 2.10 2.71; N -2.01 -2.02 -2.13; Ti -0.20 -2.96 -2.00; B -2.17 1.21 2.58; B 3.20 -1.07 -1.24"}, "moving_most_across_the_top": "the guest", "at_the_end": {"neighbours": {"B": {"count": 1, "shortest_Å": 2.08, "mean_Å": 2.08}, "N": {"count": 2, "shortest_Å": 2.01, "mean_Å": 2.03}, "Ti": {"count": 5, "shortest_Å": 2.48, "mean_Å": 2.83}}, "charge_e": 0.01, "volume_Å³": 18.9, "moment_μB": 0.0}, "jump_Å": 3.48, "neighbours_left_behind": 11, "other_atoms_that_moved_over_1_Å": [], "band": [[0.0, 0.0], [1.1, 1.19], [2.1, 1.21], [3.1, 0.87], [2.8, 1.19], [3.3, 0.13], [3.5, -0.72]], "other_bands'_tops_eV": ["1.21"], "moved_with_spin": false, "rise_in_the_cell's_pressure_from_start_to_top_GPa": 0.23, "estimated_change_at_a_relaxed_volume_eV": {"barrier": -0.02}}, "notes_on_the_results": {"doubts": ["At the end, the guest lies over 1 Å from its place in the hop of the host's own atom."]}}, {"hop": 3, "cell": 2, "between_sites_of": "Ti", "barrier_eV": {"r²SCAN": 1.37, "PBEsol": 1.22, "RPBE": 1.36}, "end_over_start_eV": {"r²SCAN": 0.01, "PBEsol": -0.16, "RPBE": -0.07}, "substitution_energy_eV": {"r²SCAN": 2.98, "PBEsol": 3.13, "RPBE": 2.8}, "binding_to_the_vacancy_eV": {"r²SCAN": -0.01, "PBEsol": 0.05, "RPBE": 0.05}, "activation_over_the_host's_own_atom_eV": {"r²SCAN": 0.81, "PBEsol": 0.68, "RPBE": 0.73}, "barrier_of_the_host's_own_atom_eV": {"r²SCAN": 0.56, "PBEsol": 0.5, "RPBE": 0.58}, "vacancy's_formation_energy_with_no_guest_eV": {"r²SCAN": 2.94, "PBEsol": 3.47, "RPBE": 2.65}, "log10_of_the_hop's_rate_per_s": {"100 °C": {"r²SCAN": -5.6, "PBEsol": -3.7, "RPBE": -5.4, "spread": 1.9}, "400 °C": {"r²SCAN": 2.9, "PBEsol": 4.0, "RPBE": 3.0, "spread": 1.1}}, "in_r²SCAN": {"with_no_vacancy": {"distance_from_the_site_Å": 0.1, "neighbours": {"B": {"count": 2, "shortest_Å": 2.11, "mean_Å": 2.16}, "N": {"count": 4, "shortest_Å": 2.09, "mean_Å": 2.19}, "Ti": {"count": 7, "shortest_Å": 2.72, "mean_Å": 2.98}}, "charge_e": 0.21, "volume_Å³": 14.6, "moment_μB": 0.0}, "at_the_start": {"neighbours": {"B": {"count": 2, "shortest_Å": 2.1, "mean_Å": 2.12}, "N": {"count": 4, "shortest_Å": 2.09, "mean_Å": 2.19}, "Ti": {"count": 6, "shortest_Å": 2.67, "mean_Å": 3.01}}, "charge_e": 0.28, "volume_Å³": 15.0, "moment_μB": 0.0, "atoms_near": "N -1.22 -1.55 0.70; B 0.10 2.05 0.48; N 1.00 1.74 -0.71; B -1.62 -0.35 1.36; N 1.42 -0.17 1.72; N 0.58 -0.47 -2.20; Ti -2.39 -0.83 -0.86; B 2.54 -0.81 0.94; N -2.23 1.19 -1.35; Ti -2.25 1.68 0.60; Ti -0.57 2.43 -1.76; Ti 2.47 1.52 0.98; Ti 1.52 -2.05 -1.77; N -1.60 0.19 2.68; N 2.66 -1.64 -0.25; Ti 1.93 1.07 -2.45; N 0.83 2.86 1.45; N 0.44 -3.40 -1.06"}, "at_the_top": {"neighbours": {"B": {"count": 2, "shortest_Å": 2.56, "mean_Å": 2.6}, "N": {"count": 4, "shortest_Å": 1.98, "mean_Å": 2.16}, "Ti": {"count": 3, "shortest_Å": 2.62, "mean_Å": 2.82}}, "charge_e": 0.56, "volume_Å³": 16.2, "moment_μB": 0.0, "cell's_moment_μB": 0.9, "atoms_near": "N -1.72 -0.19 0.97; N 0.39 -1.73 -1.06; N 2.23 -0.05 -0.08; N 0.36 1.06 -2.07; B -1.82 1.15 1.39; Ti 1.69 -0.29 -1.98; B 2.26 0.78 1.11; N 1.17 1.42 1.92; Ti -2.47 0.69 -0.74; B 1.21 -2.71 -0.34; Ti -1.29 -2.76 -0.81; N -2.79 -1.38 -1.19; N 0.84 3.32 -0.57; N 1.69 -1.70 2.52; Ti -2.37 -1.51 2.12; B -0.08 3.55 0.55"}, "moving_most_across_the_top": "the guest", "at_the_end": {"neighbours": {"B": {"count": 4, "shortest_Å": 2.12, "mean_Å": 2.21}, "N": {"count": 4, "shortest_Å": 2.06, "mean_Å": 2.21}, "Ti": {"count": 6, "shortest_Å": 2.92, "mean_Å": 3.05}}, "charge_e": 0.35, "volume_Å³": 14.2, "moment_μB": 0.0}, "jump_Å": 3.16, "neighbours_left_behind": 10, "other_atoms_that_moved_over_1_Å": [], "band": [[0.0, 0.0], [0.5, 0.81], [1.3, 1.0], [1.5, 1.43], [1.9, 0.89], [2.7, 0.81], [3.0, 0.75], [3.2, 0.12]], "moved_with_spin": false, "rise_in_the_cell's_pressure_from_start_to_top_GPa": -0.4, "estimated_change_at_a_relaxed_volume_eV": {"barrier": 0.0}}}, {"hop": 4, "cell": 3, "between_sites_of": "Ti", "barrier_eV": {"r²SCAN": 1.44, "PBEsol": 1.59, "RPBE": 1.27}, "end_over_start_eV": {"PBEsol": 0.31, "RPBE": 0.26}, "substitution_energy_eV": {"r²SCAN": 2.54, "PBEsol": 2.56, "RPBE": 2.36}, "binding_to_the_vacancy_eV": {"r²SCAN": -0.18, "PBEsol": -0.16, "RPBE": -0.19}, "activation_over_the_host's_own_atom_eV": {"r²SCAN": 0.57, "PBEsol": 0.64, "RPBE": 0.42}, "barrier_of_the_host's_own_atom_eV": {"r²SCAN": 1.06, "PBEsol": 1.11, "RPBE": 1.04}, "vacancy's_formation_energy_with_no_guest_eV": {"PBEsol": 3.96, "RPBE": 3.14}, "log10_of_the_hop's_rate_per_s": {"100 °C": {"r²SCAN": -6.5, "PBEsol": -8.6, "RPBE": -4.3, "spread": 4.3}, "400 °C": {"r²SCAN": 2.4, "PBEsol": 1.3, "RPBE": 3.6, "spread": 2.3}}, "in_r²SCAN": {"with_no_vacancy": {"distance_from_the_site_Å": 0.3, "neighbours": {"B": {"count": 3, "shortest_Å": 2.17, "mean_Å": 2.34}, "N": {"count": 4, "shortest_Å": 2.04, "mean_Å": 2.22}, "Ti": {"count": 6, "shortest_Å": 2.59, "mean_Å": 2.88}}, "charge_e": 0.07, "volume_Å³": 15.3, "moment_μB": 0.0}, "at_the_start": {"neighbours": {"B": {"count": 3, "shortest_Å": 2.15, "mean_Å": 2.33}, "N": {"count": 4, "shortest_Å": 2.02, "mean_Å": 2.21}, "Ti": {"count": 5, "shortest_Å": 2.62, "mean_Å": 2.87}}, "charge_e": 0.17, "volume_Å³": 15.4, "moment_μB": 0.0, "atoms_near": "N -1.83 0.29 0.80; N 1.45 -1.28 -0.78; B 1.11 -0.07 1.84; N 1.37 1.46 -0.84; B -1.47 -1.00 1.27; N -1.22 0.04 -2.24; Ti 0.31 -2.59 0.33; B 0.29 2.41 -1.06; Ti 2.79 0.12 -0.50; Ti -1.76 2.17 0.61; N 2.47 0.49 1.56; Ti 0.75 -1.21 -2.64; Ti 1.71 2.37 0.90; N -0.13 3.26 0.08; N 0.60 -0.16 3.22; N 0.05 2.60 -2.48"}, "at_the_top": {"neighbours": {"B": {"count": 1, "shortest_Å": 2.04, "mean_Å": 2.04}, "N": {"count": 3, "shortest_Å": 2.12, "mean_Å": 2.15}, "Ti": {"count": 4, "shortest_Å": 2.69, "mean_Å": 3.0}}, "charge_e": 0.25, "volume_Å³": 17.5, "moment_μB": 0.0, "atoms_near": "B -0.60 -0.06 1.95; N -0.74 1.09 -1.66; N -0.90 1.24 1.49; N 2.13 -0.50 -0.22; N -0.25 -2.58 -0.08; Ti 1.41 -2.04 1.06; Ti 1.68 -0.44 -2.13; B -0.83 0.09 -2.72; B 0.79 -2.77 -1.11; Ti -1.51 -2.30 1.48; N 2.26 2.29 -0.31; N 0.73 -2.23 -2.45; B 1.15 3.17 -0.52; Ti -1.01 3.08 1.17; Ti 3.48 0.83 0.16"}, "moving_most_across_the_top": "the guest", "at_the_end": {"neighbours": {"B": {"count": 3, "shortest_Å": 2.46, "mean_Å": 2.59}, "N": {"count": 4, "shortest_Å": 2.09, "mean_Å": 2.16}, "Ti": {"count": 7, "shortest_Å": 2.79, "mean_Å": 2.97}}, "charge_e": 0.44, "volume_Å³": 14.6, "moment_μB": 0.0}, "jump_Å": 3.27, "neighbours_left_behind": 9, "other_atoms_that_moved_over_1_Å": [], "band": [[0.0, 0.0], [0.1, 0.08], [0.5, 0.77], [1.3, 1.49], [1.9, 0.78], [2.1, 0.53], [2.2, 0.6], [2.9, 0.81], [3.3, 0.47]], "other_bands'_tops_eV": ["1.49"], "moved_with_spin": false, "rise_in_the_cell's_pressure_from_start_to_top_GPa": 0.53, "estimated_change_at_a_relaxed_volume_eV": {"barrier": -0.01}}}], "run_times": ["r²SCAN relaxations and elastic bands in our DFT code, for a hop into a vacancy, 8 runs (119 atoms): 24 to 89 s each on one H200.", "searches for lower electronic states, and single points in r²SCAN, PBEsol and RPBE, in our DFT code, 14 runs (119 to 120 atoms): 26 to 97 s each on one H200.", "a search for paths on the learned potential PET-MAD-S 1.6, 4 runs (119 atoms): 807 to 992 s each on 4 vCPUs (AMD EPYC).", "r²SCAN relaxations in our DFT code, of a guest on the host's site, 4 runs (120 atoms): 126 to 178 s each on 8 vCPUs (AMD EPYC, Intel Xeon).", "r²SCAN relaxation of an element's crystal in our DFT code, 2 runs (1 to 2 atoms): 9 to 12 s each on 8 vCPUs (AMD EPYC).", "PBEsol relaxation of an element's crystal in our DFT code, 2 runs (1 to 2 atoms): 7 to 8 s each on 8 vCPUs (AMD EPYC).", "RPBE relaxation of an element's crystal in our DFT code, 2 runs (1 to 2 atoms): 8 to 9 s each on 8 vCPUs (AMD EPYC).", "searches for lower electronic states, and single points in r²SCAN, PBEsol and RPBE, in our DFT code (120 atoms): 36 s on one H100."]}